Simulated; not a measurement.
{"guest": "Si", "face": "Ru(10-15)", "about": "Si in place of Ru, from the face inwards. That bears on whether it gathers at the face of a growing film of Ru, or is buried in it. The face was cut from the crystal with a = 2.71, c = 4.28 Å. It has narrow (0001) terraces, between steps of both close-packed sorts.", "method": "Plane-wave PAW DFT in VASP 6.6.1, with its usual datasets at 450 eV. rev-vdW-DF2 made the structures, from the proposals of the learned potential PET-MAD. RPBE, BEEF-vdW and r²SCAN+rVV10 are single points on those, with all lengths scaled to each one's own lattice. The face is an ideal one, in a small cell with no other defect, and energies are electronic unless they say otherwise. The slab is Ru78, 9.6 Å thick with its lowest 21 atoms held, in a cell of 1.01 nm² by 23.3 Å. Its k-mesh is 2×3 shifted for structures and 3×4 shifted for energies, which are extrapolated from a Gaussian smearing of 0.2 eV, and have a dipole correction. The slab's runs have no spin, and each state was tested for a magnet from one start in rev-vdW-DF2. Against rev-vdW-DF2's, lengths are +0.9% in RPBE, +0.8% in BEEF-vdW, -0.3% in r²SCAN+rVV10. The guest is counted from solid Si, and the atom that it replaces from solid Ru.", "search": "One Ru atom was replaced in each of 4 of its planes. At each site, PET-MAD relaxed 32 starts up to 1.5 Å off the site, and DFT the lowest one or two that stayed within 2.4 Å of it and left the other atoms on theirs. Any structure in which whole planes of the film had slid was set aside, even if lower, since these values are for the unfaulted film. The guest may be lower between the atoms, on top of the face, or where a neighbour has filled the site, none of which is sought here, and nor is any barrier.", "known_errors": ["Our check against measurements, mostly quoted ones, had only lone atoms in pure metals, with no halogen and only two on a lattice site. It added the interstitials' zero-point energies. For the deepest H's energy against the enthalpy of solution in the bulk, in 14 cases (H), rev-vdW-DF2 was off by a mean 0.11 eV (24% of their mean size), and by 21% in the changes between them, which met our mark. The first figure is 42% in RPBE, 52% in BEEF-vdW and 23% in r²SCAN+rVV10. For the face's state against the deepest, beside the enthalpy of segregation, in 15 cases (C, S, Si and H), rev-vdW-DF2 was off by a mean 0.29 eV (23% of their mean size), and by 56% in the changes between them, which missed our mark. The first figure is 25% in RPBE, 25% in BEEF-vdW and 30% in r²SCAN+rVV10. Those on a lattice site were off by 0.70 eV (50%) and 0.75 eV (79%), against measurements that we had marked beforehand as weak.", "In random samples, the differences between a case's states and tops moved by a mean 0.01 eV (1% of their mean size) and at most 0.10 eV, in 174 cases, with two more k-points each way in rev-vdW-DF2. Lone atoms' formation energies then moved by a mean 0.01 eV (1% of their mean size) and at most 0.14 eV, in 171 cases. The Bader charges' grid wasn't tested.", "Our DFT code, a second code with its own datasets, differed on the energies between states and tops by a mean 0.02 eV (1% of their mean size) and at most 0.14 eV, in 122 cases, and in r²SCAN+rVV10 by a mean 0.02 eV (1% of their mean size) and at most 0.15 eV, in 122 cases. It didn't repeat the formation energies.", "On lattice sites, a larger slab moved those differences in rev-vdW-DF2 by a mean 0.11 eV (13% of their mean size) and at most 0.53 eV, in 18 cases, and the formation energies by a mean 0.09 eV (5% of their mean size) and at most 0.59 eV, in 20 cases.", "Between the atoms, a larger slab moved those differences in rev-vdW-DF2 by a mean 0.08 eV (4% of their mean size) and at most 0.37 eV, in 9 cases, and the formation energies by a mean 0.05 eV (4% of their mean size) and at most 0.20 eV, in 9 cases.", "With three times the starts, on the same potential, 1 of 119 states and 1 of 15 tops were new or over 0.05 eV lower."], "sites": [{"site_under_the_outermost_atoms_Å": 0.0, "the_guest_lies": "in the site", "formation_energy_eV": {"rev-vdW-DF2": -2.12, "RPBE": -1.99, "BEEF-vdW": -1.98, "r²SCAN+rVV10": -2.29, "range": "0.31 eV, 15% of their mean size", "signs": "agree"}, "energy_over_that_at_3.9_Å_eV": {"rev-vdW-DF2": -1.73, "RPBE": -1.54, "BEEF-vdW": -1.51, "r²SCAN+rVV10": -1.81, "range": "0.30 eV, 18% of their mean size", "signs": "agree"}, "in_rev-vdW-DF2": {"move_off_the_site_Å": 0.1, "height_over_the_clean_face's_outermost_atoms_Å": -0.1, "nearest_neighbours_Å": {"Ru": [2.48, 2.57, 2.58, 2.62, 2.62, 2.72, 2.73]}, "bader_charge_e": 0.21, "largest_move_of_a_film_atom_Å": 0.07, "it_and_its_neighbours_Å": "Si 0.00 0.00 -0.10; Ru 0.65 0.07 -2.49; Ru -1.74 1.17 -1.60; Ru -1.45 -1.52 -1.59; Ru 2.26 -1.14 -0.76; Ru 1.97 1.59 -0.76; Ru -0.33 2.70 0.02; Ru 0.25 -2.71 0.02"}}, {"site_under_the_outermost_atoms_Å": 0.8, "the_guest_lies": "in the site", "formation_energy_eV": {"rev-vdW-DF2": -1.53, "RPBE": -1.48, "BEEF-vdW": -1.49, "r²SCAN+rVV10": -1.67, "range": "0.19 eV, 12% of their mean size", "signs": "agree"}, "energy_over_that_at_3.9_Å_eV": {"rev-vdW-DF2": -1.14, "RPBE": -1.03, "BEEF-vdW": -1.03, "r²SCAN+rVV10": -1.19, "range": "0.16 eV, 15% of their mean size", "signs": "agree"}, "in_rev-vdW-DF2": {"move_off_the_site_Å": 0.11, "height_over_the_clean_face's_outermost_atoms_Å": -0.76, "nearest_neighbours_Å": {"Ru": [2.56, 2.58, 2.58, 2.62, 2.62, 2.66, 2.66, 2.76, 2.76]}, "bader_charge_e": 0.34, "largest_move_of_a_film_atom_Å": 0.12, "it_and_its_neighbours_Å": "Si 0.00 0.00 -0.76; Ru 0.65 0.07 -3.23; Ru -2.23 1.08 -0.03; Ru -1.95 -1.53 -0.03; Ru 2.26 -1.12 -1.47; Ru 1.97 1.58 -1.47; Ru -1.66 1.19 -2.46; Ru -1.37 -1.52 -2.47; Ru 0.21 -2.75 -0.76; Ru -0.39 2.73 -0.76"}}, {"site_under_the_outermost_atoms_Å": 2.3, "the_guest_lies": "in the site", "formation_energy_eV": {"rev-vdW-DF2": -0.86, "RPBE": -0.92, "BEEF-vdW": -0.94, "r²SCAN+rVV10": -1.03, "range": "0.17 eV, 18% of their mean size", "signs": "agree"}, "energy_over_that_at_3.9_Å_eV": {"rev-vdW-DF2": -0.48, "RPBE": -0.47, "BEEF-vdW": -0.48, "r²SCAN+rVV10": -0.55, "range": "0.08 eV, 16% of their mean size", "signs": "agree"}, "in_rev-vdW-DF2": {"move_off_the_site_Å": 0.07, "height_over_the_clean_face's_outermost_atoms_Å": -2.36, "nearest_neighbours_Å": {"Ru": [2.49, 2.49, 2.57, 2.59, 2.59, 2.61, 2.68, 2.69, 2.76, 2.76, 2.81, 2.81]}, "bader_charge_e": 0.62, "largest_move_of_a_film_atom_Å": 0.14, "it_and_its_neighbours_Å": "Si 0.00 0.00 -2.36; Ru 0.09 -1.31 -0.25; Ru -0.20 1.30 -0.25; Ru 2.12 0.23 -0.92; Ru -1.61 1.18 -4.01; Ru -1.32 -1.50 -4.01; Ru 0.71 0.07 -4.87; Ru 2.02 1.60 -3.10; Ru 2.32 -1.14 -3.10; Ru -0.30 2.74 -2.32; Ru 0.29 -2.74 -2.32; Ru -2.10 -1.61 -1.42; Ru -2.40 1.11 -1.42"}}, {"site_under_the_outermost_atoms_Å": 3.9, "the_guest_lies": "in the site", "formation_energy_eV": {"rev-vdW-DF2": -0.39, "RPBE": -0.45, "BEEF-vdW": -0.46, "r²SCAN+rVV10": -0.48, "range": "0.09 eV, 20% of their mean size", "signs": "agree"}, "in_rev-vdW-DF2": {"move_off_the_site_Å": 0.01, "height_over_the_clean_face's_outermost_atoms_Å": -3.88, "nearest_neighbours_Å": {"Ru": [2.64, 2.64, 2.65, 2.65, 2.65, 2.69, 2.71, 2.71, 2.72, 2.72, 2.75, 2.75]}, "bader_charge_e": 0.39, "largest_move_of_a_film_atom_Å": 0.04, "it_and_its_neighbours_Å": "Si 0.00 0.00 -3.88; Ru -1.59 1.17 -5.62; Ru -1.30 -1.49 -5.62; Ru -0.15 1.33 -1.59; Ru 2.19 0.24 -2.41; Ru 0.14 -1.33 -1.59; Ru 0.72 0.08 -6.47; Ru -2.06 -1.58 -3.09; Ru -2.35 1.10 -3.09; Ru 2.05 1.59 -4.69; Ru 2.34 -1.12 -4.69; Ru -0.29 2.73 -3.89; Ru 0.30 -2.73 -3.89"}}], "run_times": ["rev-vdW-DF2 single points on a crystal at several volumes in VASP, 2 runs (2 atoms): 370 to 395 s each on 16 vCPUs (AMD EPYC).", "RPBE single points on a crystal at several volumes in VASP, 2 runs (2 atoms): 23 to 45 s each on 16 vCPUs (AMD EPYC).", "BEEF-vdW single points on a crystal at several volumes in VASP, 2 runs (2 atoms): 384 to 395 s each on 16 vCPUs (AMD EPYC).", "r²SCAN+rVV10 single points on a crystal at several volumes in VASP, 2 runs (2 atoms): 132 to 367 s each on 16 vCPUs (AMD EPYC).", "a search with the learned potential PET-MAD, 5 runs (78 atoms): 57 to 87 s each on 16 vCPUs (AMD EPYC).", "rev-vdW-DF2 relaxation of a slab in VASP, with the learned potential PET-MAD choosing the steps, 6 runs (78 atoms): 1,681 to 2,507 s each on 16 vCPUs (AMD EPYC, Intel Xeon).", "rev-vdW-DF2 single point on a slab in VASP, with Bader's charges by critic2, 5 runs (78 atoms): 1,072 to 1,693 s each on 16 vCPUs (AMD EPYC).", "RPBE, BEEF-vdW and r²SCAN+rVV10 single points on a slab in VASP, 5 runs (78 atoms): 4,890 to 9,181 s each on 16 vCPUs (AMD EPYC, Intel Xeon).", "rev-vdW-DF2 test for spin in VASP, 5 runs (78 atoms): 2,540 to 3,997 s each on 16 vCPUs (AMD EPYC, Intel Xeon)."]}